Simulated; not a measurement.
{"formula": "Ba3Ca7Ga4", "space_group": "C2/m", "property": "electric field gradients and quadrupole couplings", "method": {"name": "r²SCAN", "program": "dft", "known_error": "These runs use the DFT code's usual PAW data, as the ground state did."}, "notes": ["The gradients are for atoms at rest. Vzz is the tensor's principal value of largest size. A coupling is the size of eQVzz/h, for the isotope's tabulated quadrupole moment Q (Stone, IAEA, INDC(NDS)-0833, 2021). A site's number counts its element's sites in the structure's order.", "The gradients are those of the magnetic state, whose order, uneven filling of the orbitals or slight distortion can give a site a gradient or an asymmetry that the structure's symmetry forbids. Where it makes a site's atoms differ, the largest is given. An NQR line leaves out the hyperfine field of that order, which would split it."], "caution": "Some of these results are doubtful; see the notes after them.", "structure": {"cell": {"a": 19.198, "b": 5.29, "c": 12.233, "beta": 126.53}, "sites": [["Ba", "2a", 0, 0, 0], ["Ba", "4i", 0.3057, 0, 0.2915], ["Ca", "2c", 0, 0, 0.5], ["Ca", "4i", 0.1705, 0, 0.4161], ["Ca", "4i", 0.3067, 0, 0.9646], ["Ca", "4i", 0.4919, 0, 0.7261], ["Ga", "4i", 0.1066, 0, 0.8288], ["Ga", "4i", 0.3296, 0, 0.7275]], "relaxed_in": "r²SCAN", "starting_structure": "a calculated one from the Alexandria database"}, "values": {"sites": {"Ba1": {"Vzz_1e21_V_per_m2": 3.49, "asymmetry": 0.81, "isotope": "137Ba", "quadrupole_coupling_size_MHz": 19.9, "highest_NQR_line_MHz": 11.0}, "Ba2": {"Vzz_1e21_V_per_m2": 11.3, "asymmetry": 0.19, "isotope": "137Ba", "quadrupole_coupling_size_MHz": 64.4, "highest_NQR_line_MHz": 32.4}, "Ca1": {"Vzz_1e21_V_per_m2": -4.05, "asymmetry": 0.01, "isotope": "43Ca", "quadrupole_coupling_size_MHz": 3.99, "highest_NQR_line_MHz": 0.855}, "Ca2": {"Vzz_1e21_V_per_m2": 2.83, "asymmetry": 0.17, "isotope": "43Ca", "quadrupole_coupling_size_MHz": 2.79, "highest_NQR_line_MHz": 0.597}, "Ca3": {"Vzz_1e21_V_per_m2": -0.8, "asymmetry": 0.11, "isotope": "43Ca", "quadrupole_coupling_size_MHz": 0.792, "highest_NQR_line_MHz": 0.17}, "Ca4": {"Vzz_1e21_V_per_m2": 3.44, "asymmetry": 0.0, "isotope": "43Ca", "quadrupole_coupling_size_MHz": 3.4, "highest_NQR_line_MHz": 0.728}, "Ga1": {"Vzz_1e21_V_per_m2": -4.18, "asymmetry": 0.7, "Vzz_axis": "along b", "isotope": "69Ga", "quadrupole_coupling_size_MHz": 17.3, "highest_NQR_line_MHz": 9.32}, "Ga2": {"Vzz_1e21_V_per_m2": 4.47, "asymmetry": 0.92, "Vzz_axis": "at 37° to its shortest bond (to Ca)", "isotope": "69Ga", "quadrupole_coupling_size_MHz": 18.5, "highest_NQR_line_MHz": 10.5}}}, "ground_state": {"method": "r²SCAN", "program": "dft", "energy_above_hull_meV_per_atom": null, "magnetic_order": "antiferromagnetic"}, "notes_on_the_results": {"notes": ["At Ba1, Ba2, Ca1, Ca2, Ca3 and Ca4, a coarser mesh of k-points may change the gradient by up to a quarter, or by 0.04 × 10²¹ V/m² where it is small.", "Where the asymmetry is near 1, Vzz's sign and axis say little.", "The remaining notes are on the crystal's structure and ground state.", "DFT often gives a metal weak moments that the real one lacks, so this one's may not be real.", "We don't give the energy above the hull, which is in doubt."]}, "run_times": {"this_property": ["r²SCAN single point with electric field gradients (28 atoms, 120 k-points, spin-polarised): 4.5 min on 16 vCPUs (Intel Xeon).", "r²SCAN single point with electric field gradients on a coarser k-mesh as a check (28 atoms, 60 k-points, spin-polarised): 86 s on 16 vCPUs (Intel Xeon).", "Together these used 95 vCPU-minutes."]}}